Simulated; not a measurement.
{"formula": "K2ZrGe2O7", "space_group": "C2/c", "property": "point defect", "of": {"defect": "Al on Ge's site"}, "method": {"name": "HSE06 supercell at one k-point, with the atoms held where r²SCAN left them after a search in PBEsol, and corrected for its size", "program": "VASP 6.6.1, with our DFT code for the band gap and the permittivities, and pydefect 0.10.1 for the correction", "known_error": "Only two deep acceptors' levels were checked, which were 0.06 and 0.13 eV deeper than measured; it binds localised holes less deeply than our study in r²SCAN, by up to 2 eV in the widest gaps."}, "notes": ["Charges from +1 to −1 were calculated, in a supercell of 72 atoms whose images lie 9.7 Å apart. There, at one mean-value k-point, away from Γ, VASP relaxed ten defect structures with PBEsol, and then, with r²SCAN, the best at each charge that the defect held. A relaxation stops, often at its first step in the second functional, once it is predicted to gain under 4 meV more in the first or 8 meV in the second, and that gain is counted. One that runs out of steps may have up to 50 meV left. The size correction (after Kumagai and Oba) uses a static permittivity of 10.4 to 13.9 by axis.", "Only the nearest neighbours are listed, so longer bonds may be left out.", "The remaining notes are on the crystal's structure and ground state.", "The gap in r²SCAN is typically 20 to 30% too narrow, by our tests."], "caution": "Some of these results are doubtful; see the notes after them.", "structure": {"cell": {"a": 9.992, "b": 5.56, "c": 12.964, "beta": 105.21}, "sites": [["K", "8f", 0.1502, 0.2088, 0.6795], ["Zr", "4c", 0.25, 0.25, 0], ["Ge", "8f", 0.0363, 0.2811, 0.3781], ["O", "4e", 0, 0.1391, 0.25], ["O", "8f", 0.1221, 0.4488, 0.8716], ["O", "8f", 0.1268, 0.3404, 0.1022], ["O", "8f", 0.1319, 0.0599, 0.4587]], "relaxed_in": "r²SCAN", "starting_structure": "a measured one from the Crystallography Open Database"}, "values": {"host_band_gap_eV": 5.94, "stable_charges": [0, -1], "further_charges_may_be_stable": true, "transition_levels": [{"charges": "0/-1", "above_valence_band_eV": 1.31, "below_conduction_band_eV": 4.63}]}, "ground_state": {"method": "r²SCAN", "program": "our DFT code", "energy_above_hull_meV_per_atom": 0, "magnetic_order": "none"}, "notes_on_the_results": {"notes": ["VASP then ran HSE06 on two of the defect's structures and on the perfect cell, with the atoms held. Those are the states that were stable in r²SCAN or might become so, and the hybrid hasn't tested any other charge. The valence-band top is the perfect cell's highest level, moved by r²SCAN's step from its k-point to the true top, and the gap of 5.9 eV is HSE06's by our DFT code.", "As the Fermi level rises through the gap, the defect's charge goes from 0 to −1. (0/−1) lies 1.31 eV above the valence-band top and 4.63 eV below the conduction-band bottom. No positive state was found to be stable in the gap (but no starting structure put a second hole into the first one's distortion).", "Counting from the valence-band top, the study from r²SCAN's energies, in the same gap, has (0/−1) at 1.89 eV. That study's energy at a charge of 0 isn't plain r²SCAN's, whose self-interaction tends to spread a carrier. The trapped hole's energy is taken from its orbital, as calculated in the same structure without that carrier.", "At a charge of −1, it has 4 O at 1.74 to 1.77 Å, where Ge had 4 O at 1.73 to 1.79 Å. At a charge of 0, with one unpaired electron and 84% of the atoms' spin on one O, it has 4 O at 1.73 to 1.81 Å, where Ge had 4 O at 1.73 to 1.79 Å.", "With self-interaction taken out, the study in r²SCAN traps a hole 1.89 eV from the valence-band top, at a charge of 0. Methods can differ by half an eV or more on such a carrier, even on one structure.", "HSE06 often makes so wide a gap too narrow, by a few tenths of an eV or, in the widest, by over 2 eV, so levels may lie further from one edge or both than is given, and one just inside the true gap may be missed."]}, "run_times": {"this_property": ["Our DFT code, r²SCAN single point (24 atoms, 32 k-points): 12 s on 4 vCPUs (AMD EPYC).", "Our DFT code, HSE06 single point with band energies (24 atoms, 15 k-points, bands at 2 k-points): 73 s on 16 vCPUs (Intel Xeon).", "Our DFT code, r²SCAN single point with band energies (24 atoms, 54 k-points, bands at 4 k-points): 30 s on 4 vCPUs (Intel Xeon).", "Our DFT code, r²SCAN DFPT Γ-point phonons, permittivity and Born charges with their ground state (24 atoms, 32 k-points, further k-points of its own for the field's response): 41 s on 16 vCPUs (AMD EPYC).", "pydefect, finite-size charge corrections, 19 runs: 2 to 4 s each on 4 vCPUs, summing to 45 s.", "Its runs, timed or not, include those on the perfect crystal, and the semilocal search for the defect's structures."]}}